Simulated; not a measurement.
{"material": "amorphous Ge₉Te₈₀Se₁₁", "family": "selector and phase-change alloys", "design": {"base": "Te", "second": "Se", "second_percent": 11, "third": "Ge", "third_percent": 9, "fourth": null, "fourth_percent": 0}, "nominal_atomic_percent": {"Ge": 9.0, "Se": 11.0, "Te": 80.0}, "method": "One cell of this glass, which learned potentials quenched from the melt and DFT then relaxed. One cell's values scatter about the glass's. The melts were cooled under a load, which was chosen to bring six trial glasses near their measured densities. So fast a quench leaves more disorder than a real glass has, and the composition may really crystallise or unmix. VASP then calculated the cells in r²SCAN+rVV10 at one k-point, without spin. A cell counts as relaxed if no force is over 0.15 eV/Å. A learned potential proposes how the ions follow a strain or a field, and directions in which it slides are pinned. That can leave one cell's modulus a fifth too high. The moduli are Voigt's averages, an upper bound. Neighbours are counted within 0.4 Å of the sum of their covalent radii but not across four-membered rings, and their means are over the atoms. The mean bond length averages each kind of bond's median. The formation energy is from the elements' crystals and molecules, whose runs had their own cutoff and k-meshes, with no correction. The electrons' responses are plain r²SCAN's. The spectrum is of independent electrons on a finer mesh, with the empty bands raised by HSE06's shift. Tauc's line is fitted where α is 100,000 to 400,000 per cm. The index is at 1550 nm, from that spectrum alone. The index leaves out the defects' absorption, below the Tauc gap or under 0.25 eV in r²SCAN. A nearly gapless cell's index can be a fifth from the others'.", "check_against_measurements": {"summary": "Against measurements on chalcogenide films and glasses, this method's mean error, and its root-mean-square error in a change, were: density 3% low and 4% (32 cases, and 1 with no value); Young's modulus 14% low and 20% (32 cases); index 7% high and 11% (18 cases); dielectric constant κ 4% high and 24% (8 cases, and 2 with no value); Tauc gap 22% low and 29% (27 cases). Over amorphous materials of all sorts, they were 1% high and 2% for 50 bond lengths, and 1% high and 13% for 53 coordination numbers. Between like materials the Tauc gap did no better than predicting no change. There were too few cases to judge dielectric constant κ. No formation energy or thermal conductivity was compared.", "properties": {"density": {"bar": "met", "least_change_taken_as_resolved": "10%"}, "Young's modulus": {"bar": "missed, with an error in a change of 20%, against a bar of 13% and 44% for predicting no change", "least_change_taken_as_resolved": "22%"}, "refractive index": {"bar": "missed, with an error in a change of 11%, against a bar of 3.5% and 22% for predicting no change", "least_change_taken_as_resolved": "13%"}, "mean bond length": {"bar": "missed, with an error in a change of 2.7% among films, against a bar of 2% and 22% for predicting no change", "least_change_taken_as_resolved": "4%"}, "mean coordination number": {"bar": "missed, with an error in a change of 13% (15% among films), against a bar of 10% and 69% for predicting no change", "least_change_taken_as_resolved": "17%"}}, "failed": {"Tauc gap, between like materials": "an error in a change of 29%, against a bar of 9% and 24% for predicting no change"}}, "atoms_in_the_cell": {"Ge": 9, "Se": 11, "Te": 80}, "density_g_per_cm3": 5.453, "youngs_modulus_gpa": 16.592, "mean_coordination": 2.42, "mean_bond_length_angstrom": 2.741, "formation_energy_ev_per_atom": 0.08, "bulk_modulus_gpa": 12.566, "shear_modulus_gpa": 6.482, "failures": [], "structure_from_the_learned_potential": {"cubic_cell_side_angstrom": 15.162, "positions_angstrom": {"Ge": [[4.741, 10.569, 15.107], [14.762, 10.116, 5.829], [6.8, 7.49, 13.59], [1.621, 9.373, 0.64], [6.891, 8.803, 3.594], [9.049, 5.55, 11.615], [0.016, 12.08, 2.603], [10.498, 10.341, 9.547], [10.604, 3.588, 9.21]], "Se": [[1.412, 13.912, 1.825], [9.04, 7.593, 12.835], [9.778, 14.286, 13.084], [5.918, 5.097, 6.151], [14.928, 10.858, 0.54], [10.873, 12.568, 10.333], [9.532, 3.66, 12.877], [11.734, 8.959, 11.031], [10.757, 5.833, 9.991], [1.268, 10.909, 4.303], [11.357, 3.636, 6.98]], "Te": [[6.32, 5.21, 14.799], [13.709, 8.499, 9.304], [7.526, 1.654, 11.395], [7.081, 9.421, 0.161], [12.807, 12.71, 3.364], [8.885, 12.018, 13.913], [7.66, 2.336, 4.172], [2.811, 10.118, 8.33], [4.691, 2.826, 6.024], [13.865, 12.104, 7.324], [7.147, 11.572, 11.362], [6.247, 0.48, 2.513], [8.822, 4.387, 6.327], [11.646, 1.88, 10.895], [8.025, 9.588, 9.56], [14.095, 5.996, 5.854], [12.859, 3.209, 0.473], [10.607, 7.408, 4.203], [9.163, 10.314, 3.551], [4.242, 9.042, 5.897], [3.305, 12.551, 11.629], [0.894, 0.965, 10.693], [14.398, 14.07, 5.382], [9.967, 7.443, 7.009], [8.873, 5.34, 0.791], [14.861, 2.94, 13.024], [7.855, 12.73, 2.672], [8.842, 13.778, 9.029], [8.028, 3.05, 8.82], [9.549, 13.883, 4.596], [0.683, 14.763, 13.111], [13.112, 14.282, 13.168], [4.837, 13.129, 0.142], [12.069, 5.989, 13.962], [7.152, 12.157, 6.906], [7.231, 1.451, 0.136], [3.766, 6.975, 2.315], [1.924, 3.591, 14.76], [14.108, 4.517, 3.553], [5.165, 7.617, 11.545], [13.339, 8.078, 0.072], [2.271, 14.188, 9.177], [3.741, 1.63, 13.773], [6.997, 8.124, 6.302], [4.222, 2.887, 9.091], [13.336, 8.604, 4.248], [0.337, 0.822, 2.857], [10.81, 8.933, 1.537], [3.597, 5.647, 8.446], [1.673, 0.519, 6.771], [5.505, 14.19, 12.722], [5.602, 0.258, 9.884], [14.977, 3.737, 7.578], [6.803, 5.55, 10.146], [1.037, 5.273, 9.455], [0.899, 8.317, 7.225], [0.436, 8.608, 11.359], [3.409, 13.791, 5.521], [5.036, 12.035, 9.393], [4.043, 4.204, 2.226], [9.802, 0.389, 0.194], [5.467, 11.264, 4.695], [5.106, 3.509, 11.957], [12.956, 11.707, 12.135], [13.045, 0.627, 1.589], [10.472, 0.182, 7.391], [11.402, 4.306, 2.625], [3.364, 5.705, 13.022], [14.069, 5.442, 12.144], [11.262, 9.997, 7.08], [12.838, 0.387, 8.86], [10.163, 1.276, 3.536], [2.482, 3.545, 4.438], [2.941, 9.399, 13.566], [5.994, 14.651, 6.064], [7.974, 6.172, 3.301], [1.007, 7.027, 1.513], [3.502, 10.249, 2.212], [11.358, 10.69, 14.357], [0.926, 11.167, 10.334]]}}, "structure_relaxed_by_dft": {"cubic_cell_side_angstrom": 15.286, "positions_angstrom": {"Ge": [[4.719, 10.659, 0.053], [14.846, 10.33, 6.016], [6.836, 7.57, 13.734], [1.66, 9.363, 0.843], [6.989, 8.798, 3.456], [9.089, 5.758, 11.648], [0.04, 12.153, 2.761], [10.487, 10.286, 9.686], [10.684, 3.737, 9.317]], "Se": [[1.407, 13.965, 1.922], [9.027, 7.813, 12.864], [9.719, 14.575, 12.966], [6.31, 5.67, 6.067], [15.097, 10.872, 0.733], [10.851, 12.571, 10.364], [9.446, 3.869, 12.957], [11.697, 9.017, 11.325], [10.904, 5.974, 10.13], [1.31, 11.076, 4.529], [11.46, 3.654, 7.087]], "Te": [[6.394, 5.283, 14.926], [13.73, 8.644, 9.582], [7.51, 1.783, 11.338], [7.113, 9.579, 0.105], [12.931, 12.797, 3.484], [8.975, 12.326, 13.993], [7.895, 2.41, 4.036], [2.757, 10.118, 8.537], [5.018, 2.545, 5.91], [13.87, 12.299, 7.491], [7.081, 11.656, 11.354], [6.448, 0.552, 2.402], [9.03, 4.515, 6.234], [11.628, 1.982, 11.034], [7.985, 9.603, 9.586], [14.368, 5.716, 5.936], [12.956, 3.017, 0.469], [11.074, 7.509, 3.958], [9.187, 10.386, 3.506], [4.196, 9.081, 6.111], [3.288, 12.58, 11.682], [1.081, 1.068, 10.771], [14.46, 14.211, 5.528], [9.964, 7.377, 6.971], [9.025, 5.363, 0.585], [14.988, 2.998, 12.94], [7.967, 12.869, 2.776], [8.863, 13.839, 9.269], [8.072, 3.313, 8.824], [9.654, 14.015, 4.723], [0.741, 14.971, 13.161], [13.323, 14.496, 13.013], [4.829, 13.226, 0.101], [12.17, 5.917, 14.016], [7.255, 12.328, 7.051], [7.185, 1.606, 15.252], [3.486, 6.747, 2.899], [1.853, 3.6, 14.71], [14.272, 4.322, 3.588], [5.175, 7.753, 11.699], [13.483, 7.978, 0.047], [2.319, 14.279, 9.314], [3.804, 1.866, 13.787], [7.116, 8.09, 6.322], [4.331, 2.955, 8.663], [13.763, 8.553, 4.364], [0.248, 0.729, 2.923], [11.237, 8.954, 1.472], [3.503, 5.592, 8.019], [1.693, 0.493, 6.871], [5.607, 14.174, 12.806], [5.627, 0.266, 9.913], [14.842, 3.569, 7.858], [6.883, 5.701, 10.094], [1.145, 5.144, 9.442], [0.735, 8.473, 7.446], [0.36, 8.662, 11.623], [3.452, 13.794, 5.749], [5.104, 12.045, 9.354], [4.01, 4.114, 2.354], [9.829, 0.823, 14.989], [5.481, 11.287, 5.003], [5.079, 3.664, 11.848], [13.028, 11.745, 12.448], [13.082, 0.451, 1.649], [10.379, 0.222, 7.539], [11.599, 4.252, 2.585], [3.412, 5.853, 12.964], [14.128, 5.499, 12.099], [11.292, 9.919, 7.23], [12.724, 0.441, 8.985], [10.404, 1.225, 3.624], [2.684, 2.726, 4.376], [2.967, 9.391, 13.845], [5.958, 14.921, 6.332], [8.328, 6.324, 3.151], [0.901, 6.997, 1.665], [3.541, 10.337, 2.362], [11.494, 11.484, 14.754], [0.87, 11.233, 10.594]]}}, "run_times": ["melt and quench on a learned NEP in LAMMPS, and an anneal on PET-MAD-S 1.6, 6 runs (100 atoms): 778 to 1,243 s each on 4 vCPUs (AMD EPYC).", "r²SCAN+rVV10 relaxation in VASP, 6 runs (100 atoms): 820 to 3,302 s each on 16 vCPUs (AMD EPYC, Intel Xeon).", "a step, with no result, 4 runs: 62 to 175 s each on 16 vCPUs (AMD EPYC, Intel Xeon).", "r²SCAN+rVV10 elastic constants in VASP, 6 runs (100 atoms): 1,043 to 1,865 s each on 16 vCPUs (AMD EPYC, Intel Xeon).", "HSE06 levels in VASP, 4 runs (100 atoms): 204 to 352 s each on 16 vCPUs (AMD EPYC).", "r²SCAN optical spectrum in VASP, 4 runs (100 atoms): 662 to 1,090 s each on 16 vCPUs (AMD EPYC)."]}